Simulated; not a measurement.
{"fragment": "Co(acac)3", "formula": "CoC15H21O6", "abbreviations": {"acac": "acetylacetonate, C5H7O2"}, "face": "CoSi₂(111)", "about": "Part of a network of reactions for the thermal atomic layer deposition of CoSi2 on itself. The slab was cut from the crystal at rev-vdW-DF2's lattice (a = 5.349 Å), and is 10.7 Å thick, with its lowest 50% of atoms held and Si outermost. In rev-vdW-DF2 it had the lowest surface energy of 18 endings of 9 low-index faces that aren't polar, each in its smallest cell, at chemical potentials midway between those of the film's equilibria with its two neighbouring solids. In rev-vdW-DF2's tests of this slab with Cl, CO and an adatom, a finer k-mesh than the energies' moved an energy of adsorption by up to 0.02 eV (1.6%), a wider cell (where the site was the same) by 0.01 eV (1.2%), and more held layers by 0.09 eV (7.5%), where the percentages are of those energies' mean size.", "method": "Plane-wave PAW DFT. rev-vdW-DF2 made the structures and vibrations, from starts that learned potentials proposed, and r²SCAN+rVV10, optB88-vdW and RPBE are single points on those structures. optB88-vdW is close kin to rev-vdW-DF2, so their agreement shows little, and RPBE has no dispersion, so it binds large fragments too weakly. A star marks what is adsorbed. Each fragment is alone in its cell on a clean face, where a film that grows is crowded and rough. Energies are electronic, with no zero-point energy unless they say so. The slab is Co48Si96, with its lowest 72 atoms held, in a cell of 1.49 nm² by 32.5 Å, with a dipole correction. Its k-mesh is 2×2 shifted for structures and 3×3 shifted for energies, which are extrapolated from a Gaussian smearing of 0.2 eV. Each energy had a search for lower electronic states. rev-vdW-DF2's also tested for a magnet, and the other methods have spin only where it found one. Free molecules and solids were relaxed in rev-vdW-DF2 too, in cells and meshes of their own, and each method has one cutoff for them and the slab. Atoms count as bonded within 1.22 times the sum of their covalent radii plus 0.1 Å, and hollows of different stacking aren't told apart. Wavenumbers are with the slab held still, so by the reduced mass the stretch of a bond to one of its atoms is too low, by up to about half where that atom is much the lighter.", "search": "The learned potential PET-MAD relaxed 112 starts, which were made by bringing the free molecule down onto the face, so a form that lies behind a barrier isn't among them. It then tried 96 changes to the lowest. Another learned potential relaxed 144 more starts. DFT relaxed 5 of the proposed structures. Its state came from none of those searches' starts, but from a second search or a saddle's descent. Its metal stayed off the slab. ", "known_errors": ["Against 9 binding energies of H, O and small molecules on Ru, Rh and Ir, derived from measurements, the mean absolute error was 0.33 eV (29% of the mean size) in rev-vdW-DF2, 0.49 (43%) in r²SCAN+rVV10, 0.33 (29%) in optB88-vdW and 0.29 (25%) in RPBE. In rev-vdW-DF2, all of them were too strong. RPBE's error is mostly that of NH₃ and two alkanes, which it binds too weakly or not at all. In rev-vdW-DF2, 7 differences between them of over 0.2 eV (0.61 on average) were 25% off, and 100% had the right sign. So rev-vdW-DF2 missed our pass mark (0.2 eV and 25%, with differences under 50% off and 85% right in sign). Trends between faces are barely tested. No measured case had a halogen, a precursor or a large ligand, or was on Mo or a compound.", "In all 26 whole reactions that were checked against tabulated enthalpies (of metal halides, carbonyls and RuO₄), all four methods put the way from the gaseous precursor to the film too far uphill, by a mean 1.6 to 1.9 eV a molecule (47% to 57% of the mean size). Their spread doesn't show this error, and how it's shared among the steps is unknown.", "A random 75 early fragments were searched again, about three times as hard and from another seed. In rev-vdW-DF2 that found a state over 0.1 eV lower (3% of a mean formation energy) in 6 of them, by at most 0.8 eV. The larger ones among them had had about 50 to 65 starts on PET-MAD, where later ones have 112."], "adsorption_energy_eV": {"reaction": "Co(acac)3(g) → Co(acac)3*", "rev-vdW-DF2": -0.93, "r²SCAN+rVV10": -1.28, "optB88-vdW": -1.08, "RPBE": 1.53, "range": "2.81 eV, 233% of their mean size (0.35 eV without RPBE)", "signs": "differ, but only by RPBE's"}, "formation_energy_eV": {"reaction": "Co(solid) + 15 CH4(g) + 6 H2O(g) → Co(acac)3* + 25.5 H2(g)", "rev-vdW-DF2": 15.03, "r²SCAN+rVV10": 16.41, "optB88-vdW": 14.23, "RPBE": 20.68, "range": "6.45 eV, 39% of their mean size (2.18 eV without RPBE)", "signs": "agree"}, "desorption": {"about": "Whole, by detailed balance with an ideal gas, assuming that every collision sticks with no barrier, on 15 sites a nm². It may react sooner. The adsorbate's atoms vibrate harmonically on a rigid slab, with imaginary modes and those under 50 cm⁻¹ raised to that, which understates the entropy of what is loosely bound.", "°C": [200, 300, 400], "rev-vdW-DF2_zero_point_change_on_adsorbing_eV": -0.02, "free_energy_of_adsorption_at_10_Pa_eV": {"r²SCAN+rVV10": [0.38, 0.73, 1.08], "optB88-vdW": [0.58, 0.93, 1.28]}, "log10_rate_constant_per_s": {"r²SCAN+rVV10": [7.7, 10.0, 11.6], "optB88-vdW": [9.8, 11.8, 13.1], "range": [2.1, 1.8, 1.5]}, "unbound_at_this_structure_or_too_weakly_bound_for_a_rate_in": ["rev-vdW-DF2", "RPBE"]}, "in_rev-vdW-DF2": {"bonded": "C to 1 Si; C to 1 Co; O to 1 Si", "bonds_to_the_slab_Å": {"C22–Si(s)": [2.01], "C24–Co(s)": [2.09], "O29–Si(s)": [1.76]}, "own_bonds_Å": {"C2–C6": 1.51, "Co1–O7": 1.88, "C6–O7": 1.28, "C6–C8": 1.4, "C8–C10": 1.4, "C10–C11": 1.51, "Co1–O15": 1.9, "C10–O15": 1.28, "C16–C20": 1.5, "Co1–O21": 1.94, "C20–O21": 1.26, "C20–C22": 1.46, "C22–C24": 1.51, "C24–C25": 1.53, "Co1–O29": 1.97, "C24–O29": 1.48, "C30–C34": 1.5, "Co1–O35": 1.88, "C34–O35": 1.28, "C34–C36": 1.4, "C36–C38": 1.41, "C38–C39": 1.5, "Co1–O43": 1.9, "C38–O43": 1.28}, "bader_charge_e": -1.07, "bader_charges_e": {"Co1": 1.42, "C2": 0.02, "C6": 0.76, "O7": -1.06, "C8": -0.05, "C10": 0.75, "C11": 0.02, "O15": -1.06, "C16": -0.0, "C20": 0.83, "O21": -1.07, "C22": -0.49, "C24": 0.23, "C25": 0.01, "O29": -1.22, "C30": 0.01, "C34": 0.73, "O35": -1.05, "C36": -0.06, "C38": 0.75, "C39": 0.0, "O43": -1.06}, "work_function_eV": {"clean": 5.15, "with_it": 3.59}, "d_band_centre_of_the_bonded_atoms_when_clean_eV": -1.25, "largest_move_of_a_slab_atom_Å": 0.2, "wavenumbers_cm-1": "26 30 39 56 61 65 72 80 90 98 100 111 115 122 125 140 160 172 176 188 196 204 229 236 240 253 261 267 276 287 296 347 357 370 380 391 425 429 450 455 463 474 529 532 542 615 628 633 645 647 654 677 687 710 744 757 762 830 910 929 933 935 936 942 974 991 1002 1004 1005 1005 1007 1013 1016 1020 1026 1045 1126 1164 1172 1175 1266 1271 1315 1333 1335 1340 1344 1346 1348 1378 1398 1400 1401 1402 1412 1419 1420 1421 1421 1426 1431 1432 1454 1495 1509 1513 1528 1554 2887 2912 2925 2929 2935 2953 2955 2973 2995 2997 3004 3010 3013 3016 3038 3042 3050 3051 3052 3108 3118", "poses_and_their_eV_above_it_on_the_structures_mesh": [["C to 1 Si; C to 1 Co; O to 1 Si", 0.0], ["no bond to the slab", 0.21]], "structure_Å": "Co1 0.00 0.00 3.48; C2 2.80 -2.09 5.73; H3 2.44 -3.11 5.54; H4 3.63 -1.90 5.03; H5 3.17 -2.00 6.76; C6 1.69 -1.10 5.44; O7 1.16 -1.24 4.29; C8 1.32 -0.15 6.40; H9 1.83 -0.15 7.36; C10 0.28 0.76 6.19; C11 -0.14 1.71 7.29; H12 0.38 1.49 8.23; H13 -1.22 1.65 7.43; H14 0.09 2.74 6.98; O15 -0.39 0.89 5.11; C16 -3.61 -2.22 3.32; H17 -3.81 -2.10 4.40; H18 -3.88 -3.23 2.98; H19 -4.24 -1.50 2.77; C20 -2.17 -1.90 3.02; O21 -1.63 -1.02 3.73; C22 -1.56 -2.58 1.88; H23 -1.75 -3.66 1.99; C24 -0.10 -2.35 1.55; C25 0.78 -3.27 2.40; H26 1.85 -3.09 2.23; H27 0.56 -4.32 2.18; H28 0.57 -3.12 3.47; O29 0.29 -0.94 1.77; C30 2.87 2.97 3.34; H31 2.87 3.99 2.93; H32 3.14 3.01 4.41; H33 3.63 2.37 2.83; C34 1.53 2.32 3.22; O35 1.55 1.03 3.25; C36 0.36 3.09 3.13; H37 0.46 4.18 3.20; C38 -0.92 2.55 2.97; C39 -2.13 3.44 3.07; H40 -2.54 3.31 4.09; H41 -2.91 3.13 2.36; H42 -1.88 4.50 2.91; O43 -1.18 1.31 2.76; Si(s) -2.42 -2.46 0.07; Co(s) -0.11 -2.52 -0.53; Si(s) 0.85 -0.52 0.16"}, "run_times": ["a search for a fragment's poses with the learned potential PET-MAD (187 atoms): 3,023 s on 16 vCPUs (AMD EPYC).", "relaxations with a learned potential, and not DFT (187 atoms): 52 s on one shared H100.", "rev-vdW-DF2 relaxation of a slab, 6 runs (144 to 187 atoms): 66 to 756 s each on 16 vCPUs (AMD EPYC).", "rev-vdW-DF2 single point on a slab, with a search for lower electronic states, 2 runs (144 atoms): 60 to 1,270 s each on 16 vCPUs (AMD EPYC).", "r²SCAN+rVV10 single point on a slab, with a search for lower electronic states, 2 runs (144 to 187 atoms): 393 to 778 s each on 16 vCPUs (AMD EPYC, Intel Xeon).", "optB88-vdW single point on a slab, with a search for lower electronic states, 2 runs (144 to 187 atoms): 122 to 123 s each on 16 vCPUs (AMD EPYC).", "RPBE single point on a slab, with a search for lower electronic states, 2 runs (144 to 187 atoms): 95 to 173 s each on 16 vCPUs (AMD EPYC, Intel Xeon).", "a run of the DFT code that needed more memory (187 atoms): 2,862 s on 16 vCPUs (Intel Xeon).", "rev-vdW-DF2 single point on a slab, with a search for lower electronic states (187 atoms): 517 s on 32 vCPUs (AMD EPYC).", "rev-vdW-DF2 force constants of an adsorbate by finite differences in the DFT code, 8 runs (187 atoms): 1,156 to 3,860 s each on 16 vCPUs (AMD EPYC, Intel Xeon)."]}